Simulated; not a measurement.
{"material": "amorphous Al₅₇Bi₄₃ oxide", "nominal_atomic_percent": {"Al": 22.8, "Bi": 17.2, "O": 60.0}, "how_its_cells_were_made": "The learned potential PET-MAD-S 1.6 cooled 6 melts of about 100 atoms (starting temperature 3400 to 4100 K) at 75 to 90 K/ps, with its pressure corrected to DFT's, to 45% of their starting temperature, and then to 300 K in a few ps. VASP, in r²SCAN+rVV10 without spin, then relaxed each glass's atoms and volume at 0 K. Springs kept the hot anions from pairing. So fast a quench leaves more disorder than a real glass has, and the composition may really crystallise or unmix.", "cell": "Number 4 of 6. One cell's values scatter about the glass's.", "atoms_in_the_cell": {"Al": 22, "Bi": 18, "O": 60}, "structure": {"method": "A learned potential's quench, last relaxed in r²SCAN+rVV10 by our DFT code.", "cubic_cell_side_angstrom": 11.306, "positions_angstrom": {"Al": [[2.69, 7.91, 6.47], [7.8, 5.01, 1.51], [11.05, 5.84, 0.82], [5.65, 10.16, 2.9], [9.01, 9.63, 7.2], [6.01, 10.91, 11.2], [9.39, 8.08, 4.32], [3.35, 2.32, 8.01], [10.38, 4.83, 6.99], [10.75, 10.73, 9.5], [4.02, 4.96, 4.33], [3.9, 2.24, 2.72], [6.67, 6.68, 3.28], [5.43, 2.51, 5.54], [2.88, 5.02, 1.54], [1.54, 4.44, 6.06], [4.21, 7.7, 3.53], [10.85, 2.48, 9.15], [2.11, 2.4, 10.59], [2.32, 10.97, 3.38], [11.15, 7.77, 7.7], [0.99, 8.25, 10.7]], "Bi": [[5.21, 3.02, 10.9], [1.3, 7.04, 3.56], [4.05, 10.97, 6.2], [8.07, 0.42, 4.55], [2.65, 10.48, 0.35], [5.08, 5.24, 7.61], [10.53, 10.02, 1.71], [7.95, 6.81, 6.59], [0.58, 2.35, 1.83], [7.0, 1.36, 7.95], [8.54, 4.39, 9.77], [8.51, 1.26, 0.4], [9.6, 4.61, 3.92], [0.94, 1.15, 6.4], [5.17, 7.16, 0.29], [8.22, 8.13, 10.08], [5.0, 9.11, 8.84], [1.65, 5.35, 9.42]], "O": [[2.33, 3.58, 0.56], [3.54, 6.6, 7.3], [9.62, 2.58, 10.45], [4.46, 10.47, 10.47], [4.22, 5.32, 0.34], [6.72, 9.43, 10.53], [5.64, 10.76, 7.81], [6.95, 3.47, 8.71], [6.39, 10.57, 4.44], [6.65, 6.68, 9.95], [2.28, 2.9, 6.48], [9.32, 10.97, 10.52], [8.65, 11.13, 6.47], [3.88, 10.37, 2.83], [2.68, 8.42, 11.17], [2.28, 1.38, 2.76], [8.89, 5.02, 5.89], [1.96, 11.1, 5.07], [9.64, 9.6, 3.58], [9.92, 3.55, 8.1], [9.84, 6.46, 7.77], [7.76, 8.74, 8.1], [10.37, 0.82, 2.13], [4.7, 1.87, 1.24], [2.37, 5.43, 4.86], [7.49, 4.97, 3.27], [4.95, 1.93, 7.18], [11.22, 4.08, 5.5], [7.4, 3.74, 0.39], [7.1, 1.99, 5.72], [6.5, 10.86, 1.55], [4.89, 4.18, 5.66], [4.65, 1.79, 4.21], [5.15, 6.29, 4.12], [3.35, 9.31, 7.35], [11.18, 5.08, 10.55], [3.65, 4.02, 2.88], [6.62, 1.11, 10.47], [9.44, 8.35, 6.07], [11.07, 0.85, 8.55], [1.23, 9.98, 2.4], [0.82, 5.2, 7.49], [3.19, 8.24, 4.79], [1.08, 5.41, 1.98], [2.62, 0.67, 7.56], [7.76, 7.44, 4.41], [9.51, 5.28, 1.43], [0.96, 7.83, 6.37], [11.28, 7.58, 0.66], [10.42, 9.43, 8.27], [0.79, 7.46, 9.16], [3.55, 1.85, 9.79], [5.66, 8.36, 2.82], [1.22, 3.05, 9.23], [10.32, 6.63, 3.9], [0.65, 9.98, 10.54], [3.22, 6.74, 2.41], [3.71, 4.04, 8.47], [1.0, 1.3, 0.08], [6.86, 6.52, 1.46]]}}, "density": {"method": "The volume that VASP's r²SCAN+rVV10 gave after the learned potential's quench.", "known_error": "It was 4% from the measured density (root mean square) in 45 oxide glasses and dense films.", "g_per_cm3": 6.11}, "thermal_conductivity": {"method": "Calculated by the harmonic theory of Allen and Feldman, in r²SCAN+rVV10 without spin, by our plane-wave PAW DFT code. That relaxed the cell's atoms again at its volume, to 0.003 eV/Å, and found its force constants by perturbation theory, at 500 eV and Γ. They were interpolated to 4×4×4 wavevectors, with the long-ranged forces of the Born charges. A mode's diffusivity sums its couplings to the others by the heat flux, and we gave that sum's delta function a Gaussian's standard deviation of 1.1 meV, which is four spacings of the lower half of the modes. The modes have Bose–Einstein statistics, and the structure is frozen at every temperature. Anharmonicity, the long free paths of sound waves, any electrons' heat and a film's interfaces are left out.", "known_error": "It usually reads low, and it failed its check on films. For about 55 bulk oxide glasses at room temperature, it gave a median 0.8 of the measured value, and 0.65 to 1.1 for eight in ten. About a quarter of those were measured as diffusivities, which we multiplied by our own heat capacities. For 19 oxide and nitride films the median was 0.8 too, but that range was 0.5 to 1.6, and it predicted the changes between one laboratory's films no better than assuming none. In–Zn and In–Ga–Zn oxides read 0.45 to 0.75, and no oxide of Hf or Zr could be checked. Other temperatures are nearly unchecked, and the cold values can be much lower still, as Si₃N₄'s was at 100 K.", "at_300_k_w_per_m_k": 0.611, "along_x_y_and_z_at_300_k_w_per_m_k": [0.592, 0.614, 0.627], "by_temperature_w_per_m_k": {"100 K": 0.293, "150 K": 0.414, "200 K": 0.502, "250 K": 0.565, "300 K": 0.611, "400 K": 0.668, "500 K": 0.701, "600 K": 0.721}}, "dielectric_response": {"method": "Perturbation theory in r²SCAN+rVV10 by our DFT code, on a shifted 2×2×2 mesh, with the ions' part from the harmonic modes at Γ. One soft mode can dominate that part in a cell.", "known_error": "These weren't themselves checked against measurements. In 356 oxide cells both constants were a median 2% above those of a method in VASP, whose static constant erred by about 25% against measured oxides. That one was 1.6 to 1.8 times too high for five of nine films with much La or Zr, and only 0.4 to 0.6 of the four highest measured constants, those of Nb₂O₅, SrTa₂O₆, LaLuO₃ and a bismuth borate.", "electronic_dielectric_constant": 3.92, "static_dielectric_constant": 16.4, "mean_born_charges_e": {"Al": 2.8, "Bi": 3.74, "O": -2.15}}, "run_times": ["r²SCAN+rVV10 relaxation, perturbation theory with a field and Allen–Feldman sums in our DFT code (100 atoms): 587 s on 16 vCPUs (AMD EPYC)."]}